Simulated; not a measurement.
{"film": "amorphous In–Ga–Zn oxide (In:Ga:Zn = 1:3:2)", "defect": "two H in an oxygen vacancy", "method": "Plane-wave PAW DFT in VASP 6.6.1, with the potentials In_d, Ga_d_GW, Zn, O and H, at 450 eV, in a periodic amorphous cell of about 72 metal atoms, made self-consistent at the one k-point (¼, ¼, ¼). Each run begins with a rough one in PBEsol, which in a charged cell gives a BRMIX warning, as it starts from neutral atoms. Every run is a single point at a structure that r²SCAN relaxed in our DFT code, in a cell that a learned potential had quenched. A defect's structure is a minimum from a search about one site. It needn't be the lowest there, nor its charge the stable one. The cell has one defect for about 100 O, and a uniform background cancels any charge. Its O are matched to the perfect film's by the least movement, which also names any vacant site, and a distance from the defect is from the nearest of that site and its H. r²SCAN and LAK are meta-GGAs, and HSE06 is a screened hybrid. A shift is a core electron's binding energy, as XPS sees it, less its element's mean in the perfect cell. An initial-state shift has no hole, and is that of the depth of r²SCAN's 1s level, for the metals too. A shift with the hole comes from the cost in total energy of taking an electron from one atom's O 1s, In 3d, Ga 2p or Zn 2p shell and out of the cell, while the valence electrons relax, without spin, and the atoms and the other core electrons are held. That cost less the 1s level's depth is set against its mean over eight O, or two atoms of that metal, drawn at random from the perfect cell, and the difference is added to the initial-state shift. A defect's cell is aligned with the perfect one on the levels of the half of the atoms that lie furthest from the defect. The atoms described are any hydroxyl's O, the nearest metal to any H on metal and, where electrons are trapped, the nearby metal or pair of metals whose spheres gain most s electrons in r²SCAN. Beside an H, those must also match the metals that hold the electrons in our DFT code. If that leaves no O or no metal, the most changed one is added, which is that within 4 Å whose 1s level the defect moves most, up or down. In, Ga and Zn count as bonded to O within 2.65, 2.35 and 2.5 Å, and to H within 2.45, 2.2 and 2.25, and H to O within 1.3.", "film's_making": "The film is modelled by 8 cubic, periodic and stoichiometric cells of 168 atoms, with no surface and no hydrogen of their own. A learned potential cooled each from a melt, at 10 K/ps from 1,900 to 700 K, at no pressure. r²SCAN relaxed the cells to zero pressure, though a cube keeps a shear stress of about 1 GPa, and aged them: it put a vacancy (neutral, and +2) or a proton at each O, or a hydride beside each metal atom, relaxed, undid that and relaxed again, and kept any form that was over 0.04 eV lower with no O–O or metal–metal bond. A wider search can still find lower ones. A sputtered or ALD film isn't made so, and its structure may differ.", "known_errors": "An initial-state shift can have the wrong sign beside a defect: in our first 450 or so defects, r²SCAN's hole added 0.4 to 1.0 eV at a hydroxyl, and took 0.3 to 1.0 eV from a metal with trapped electrons, 0.2 ± 0.1 from a hydride's metal and 0.1 ± 0.2 from an O beside a vacancy. Beside a charged defect that was alone, with no free carriers, the shifts would be roughly 0.2 eV higher for each positive charge and lower for each negative one, which can be 100% of them, and that isn't added. The few drawn atoms leave the zero of the shifts with a hole unsure by about 0.04 eV, or 8% of a shift of 0.5 eV. In five defects' cells, a cutoff of 600 eV or four k-points moved r²SCAN's shifts by at most 0.01 eV, or 2% of their mean size. Between gases, such shifts were within about 5% of those of PySCF with all electrons, though each metal had only two or three gases. No larger cell was tried, and no second code has repeated a film.", "lab_check": "Against hydroxyls' measured O 1s shifts in eight crystalline hydroxides and oxyhydroxides, r²SCAN's were 14% (0.16 eV) off on average, mostly too small, which passes our bar of 25%. LAK's and HSE06's were 12% off. In amorphous InGaZnO₄, ZnGa₂O₄ and ZnAl₂O₄, seven separations of O 1s from a metal's line, less the same in that metal's own oxide, were 92% (0.23 eV) off in r²SCAN, which misses that bar, though the sources themselves scatter by 0.1 to 0.3 eV. The shifts of metal–metal bonds in GaSe and InSe had the right sign and were 33% too small, but are too few for a test. No shift at a vacancy or a hydride was checked.", "series": "XPS shifts: pairs of H in oxygen vacancies in amorphous In–Ga–Zn oxide (In:Ga:Zn = 1:3:2)", "cell": {"name": "cell 7, site 104", "atoms_with_no_defect": "In12 Ga36 Zn24 O96", "side_Å": 12.93, "film's_density_g/cm³": 5.48}, "charge": "0", "hydrogen_is": "two H on metals", "metals_about_the_vacant_site_in_the_perfect_film": "Ga2Zn", "atoms_within_4_Å_of_the_defect_or_described_below,_by_their_numbers_in_this_cell,_xyz_in_Å": "the vacant site: -0.05 -0.95 -0.09; H 167: 0.00 0.00 0.00; H 168: -0.26 -2.11 0.78; Ga 37: 0.89 0.19 -1.27; Ga 32: 1.37 -1.97 0.82; Zn 56: -1.84 -1.49 0.99; O 72: 1.56 -3.82 0.58; O 137: 2.41 -1.26 -0.50; Ga 42: -1.09 1.48 1.76; O 76: -0.48 1.27 -2.19; O 161: -2.60 -0.49 -0.45; Ga 13: -2.07 1.04 -1.31; O 116: -2.79 -3.09 1.35; O 108: 0.68 1.79 2.02; O 128: -1.81 2.18 0.16; O 166: 1.04 -0.96 -2.72; O 91: 1.92 -1.03 2.26; O 121: 2.41 1.19 -1.03; O 103: -1.74 -0.14 2.41; Ga 46: -1.99 -4.57 0.74; O 96: -1.12 -4.48 -0.89; Ga 43: 0.68 -4.63 -0.86; Zn 65: 0.86 -4.69 2.24; Zn 66: 2.37 0.92 2.12; O 156: -0.95 -5.26 2.16; Zn 53: 2.44 -2.18 -2.32; Ga 15: 3.90 0.03 -0.35; Ga 26: -1.88 -0.72 4.17", "atoms": [{"line": "O 1s of atom 121", "is": "the most changed O within 4 Å", "neighbours_(and_how_many_O_each_metal_has)": "Ga at 1.80 Å (4 O), Ga at 1.83 Å (4 O), Ga at 2.01 Å (5 O)", "from_the_defect_Å": 2.87, "in_the_perfect_film": "Ga at 1.84 Å (4 O), Ga at 1.84 Å (4 O), Ga at 2.08 Å (5 O)", "moved_from_there_Å": 0.34, "initial-state_shift_in_r²SCAN_eV": -0.51, "of_which_the_change_from_the_perfect_film_eV": -0.49, "shift_with_the_hole_eV": {"r²SCAN": -0.28, "LAK": -0.29, "HSE06": -0.29}}, {"line": "Ga 2p of atom 37", "is": "the nearest metal to an H on metal", "neighbours": "O at 1.83, 1.85, 1.97 and 2.23 Å; H at 1.56 Å; nearest metal Zn at 3.02 Å", "from_the_defect_Å": 1.56, "in_the_perfect_film": "O at 1.84, 1.84, 1.84 and 1.85 Å; nearest metal Ga at 2.85 Å", "moved_from_there_Å": 0.25, "initial-state_shift_in_r²SCAN_eV": -0.25, "of_which_the_change_from_the_perfect_film_eV": -0.29, "shift_with_the_hole_eV": {"r²SCAN": -0.38, "LAK": -0.36, "HSE06": -0.42}}, {"line": "Ga 2p of atom 32", "is": "the nearest metal to an H on metal", "neighbours": "O at 1.80, 1.83 and 1.88 Å; H at 1.63 Å; nearest metal Ga at 3.05 Å", "from_the_defect_Å": 1.63, "in_the_perfect_film": "O at 1.80, 1.83, 1.84 and 1.85 Å; nearest metal Ga at 2.85 Å", "moved_from_there_Å": 0.26, "initial-state_shift_in_r²SCAN_eV": 0.17, "of_which_the_change_from_the_perfect_film_eV": 0.36, "shift_with_the_hole_eV": {"r²SCAN": -0.06, "LAK": -0.06, "HSE06": -0.05}}], "other_atoms_within_4_Å": {"columns": "the atom (and its neighbours), its distance from the defect in Å, its initial-state shift in r²SCAN, and the change in that from the perfect film, in eV", "rows": ["Zn 56 (3 O and 1 H, was 4 O) 1.71 0.16 0.26", "O 72 (Ga2Zn) 2.50 0.42 -0.03", "O 137 (Ga3Zn, was Ga2Zn) 2.51 -0.20 -0.04", "Ga 42 (4 O) 2.55 -0.28 -0.03", "O 76 (Ga3) 2.57 0.19 -0.35", "O 161 (InGaZn) 2.62 -0.22 -0.16", "Ga 13 (4 O) 2.67 -0.14 -0.08", "O 116 (GaZn2) 2.77 -0.38 -0.15", "O 108 (InGaZn) 2.78 -0.87 -0.06", "O 128 (Ga3) 2.84 0.36 -0.10", "O 166 (Ga2Zn) 2.84 -0.21 -0.27", "O 91 (InGaZn) 2.84 -0.30 -0.25", "O 103 (Ga2Zn) 2.95 0.33 0.05", "Ga 46 (4 O) 3.01 -0.42 -0.08", "O 96 (Ga2Zn) 3.02 -0.19 0.09", "Ga 43 (4 O) 3.15 0.13 -0.04", "Zn 65 (4 O) 3.16 0.13 -0.10", "Zn 66 (4 O) 3.31 -0.51 -0.07", "O 156 (Ga2Zn) 3.50 0.40 -0.04", "Zn 53 (4 O) 3.56 0.17 -0.18", "Ga 15 (5 O) 3.92 -0.31 -0.12", "Ga 26 (4 O) 4.00 0.08 -0.06"]}, "initial-state_shifts_in_r²SCAN_of_the_cell's_95_O": {"mean_change_from_the_perfect_film_of_the_13_within_4_Å_eV": -0.14, "greatest_eV": {"here": 0.87, "at_the_same_sites_in_the_perfect_film": 0.91}, "number_over_+0.8_eV": {"here": 1, "at_the_same_sites_in_the_perfect_film": 1}}, "mean_seconds_for_one_hole_on_16_vCPUs,_with_the_last_two_starting_from_r²SCAN's_orbitals": {"the start in PBEsol": 243, "r²SCAN": 397, "LAK": 391, "HSE06": 2488}, "run_times": ["r²SCAN ground state, with core levels and field gradients, in VASP, 2 runs (168 to 169 atoms): 778 to 865 s each on 16 vCPUs (AMD EPYC, Intel Xeon).", "single points with a core hole in r²SCAN, then LAK, then HSE06, in VASP, 3 runs (169 atoms): 2,788 to 4,087 s each on 16 vCPUs (AMD EPYC, Intel Xeon).", "LAK ground state, with core levels and field gradients, in VASP (169 atoms): 656 s on 16 vCPUs (Intel Xeon).", "HSE06 ground state, with core levels and field gradients, in VASP (169 atoms): 4,291 s on 16 vCPUs (AMD EPYC)."]}